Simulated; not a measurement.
{"formula": "Na2Cu2SnS4", "space_group": "C2/m", "property": "Bader charges", "method": {"name": "r²SCAN, with Bader's analysis of the density", "program": "our DFT code", "known_error": "In our tests on over 100 crystals, our DFT code's and VASP's mean charges of an element differed by 0.01 e in the median, and by about 0.3 e at most, in perchlorates, where our DFT code's match a calculation with all the electrons."}, "notes": ["A Bader charge is not an oxidation state: in a salt it's usually smaller, and in an alloy it also counts how the atoms share the space.", "Our own script averages the atoms' charges, and gives any maximum of the density on a bond between two like atoms of a non-metal or metalloid to those atoms.", "Electrons between the atoms, as in an electride, count as an atom's unless the density has a maximum there.", "The values leave out spin–orbit coupling.", "The remaining notes are on the crystal's structure and ground state.", "r²SCAN puts Cu's and Ag's filled d levels too high, so such a compound's gap is typically 0.6 to 1.1 eV too narrow, and can close."], "structure": {"cell": {"a": 14.236, "b": 3.776, "c": 7.231, "beta": 116.93}, "sites": [["Na", "4i", 0.143, 0, 0.548], ["Cu", "4i", 0.3105, 0, 0.0296], ["Sn", "2a", 0, 0, 0], ["S", "4i", 0.2033, 0, 0.1915], ["S", "4i", 0.4893, 0, 0.2432]], "relaxed_in": "r²SCAN", "starting_structure": "a calculated one from the Alexandria database"}, "values": {"mean_charges_e": {"Na": 0.87, "Cu": 0.45, "Sn": 1.61, "S": -1.06}, "mean_basin_volumes_Å3": {"Na": 9.8, "Cu": 12.8, "Sn": 15.1, "S": 28.2}}, "ground_state": {"method": "r²SCAN", "program": "our DFT code", "energy_above_hull_meV_per_atom": 40, "magnetic_order": "none"}, "run_times": {"this_property": ["Our DFT code, r²SCAN single point with Bader charges (9 atoms, 512 k-points): 19 s on 16 vCPUs (Intel Xeon)."]}}